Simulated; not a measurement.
{"formula": "NaPrTe2", "space_group": "Fd-3m", "property": "self-trapping of a carrier as a small polaron", "of": {"carrier": "electron"}, "method": {"name": "r²SCAN+rVV10 supercell at one k-point, searched from several distortions in PBEsol, with the carrier's self-interaction avoided by taking its energy from an orbital of the distorted, neutral cell and its forces from a run with a twentieth of it", "program": "VASP 6.6.1, with our DFT code for the permittivities", "known_error": "In 34 cases in oxides and halides, of which only three were free holes, it agreed with measurement on whether a carrier traps itself."}, "notes": ["A starting distortion around a single atom was calculated for Pr, and for no other element. The 4f shell of Pr is frozen, so the electron can't go into it here. If it does in the real crystal, it is trapped more deeply.", "The values leave out spin–orbit coupling.", "The remaining notes are on the crystal's structure and ground state.", "Pr is calculated as trivalent, with its 4f electrons held in the core, so their moment and levels are left out. Its PAW file is pslibrary's, regenerated with an added f projector that was set by agreement with VASP.", "The gap in r²SCAN+rVV10 is typically 20 to 30% too narrow, by our tests.", "With spin–orbit coupling a gap in r²SCAN+rVV10 is usually too narrow, so it needn't be nearer the real one than the gap without.", "The ground state's values with spin–orbit coupling are our DFT code's without it, plus the changes that VASP finds in r²SCAN, since our DFT code can't add it with our PAW files that hold 4f electrons in the core."], "caution": "The crystal's structure or ground state is in some doubt; see the notes after the results.", "structure": {"origin_choice": 2, "cell": {"a": 12.869}, "sites": [["Na", "16c", 0, 0, 0], ["Pr", "16d", 0.5, 0.5, 0.5], ["Te", "32e", 0.2516, 0.2516, 0.2516]], "relaxed_in": "r²SCAN+rVV10", "starting_structure": "a measured one from the Crystallography Open Database"}, "values": {"trapping_energy_eV": 0.0}, "ground_state": {"method": "r²SCAN+rVV10", "program": "our DFT code", "energy_above_hull_meV_per_atom": 0, "magnetic_order_without_4f_moments": "none"}, "notes_on_the_results": {"notes": ["The supercell has 64 atoms, and its images lie 12.9 Å apart. In that cell, at one mean-value k-point, away from Γ, VASP relaxed one starting distortion with PBEsol, in which it never bound the electron, and then that one with r²SCAN+rVV10. In r²SCAN+rVV10, at that k-point, the undistorted cell's lowest empty orbital is 83% on Pr and 17% on Te, counting only what lies within spheres about the atoms, which would miss much of it if it is s-like.", "No self-trapped electron was found. From the likeliest starting structure it spread too far to count as localised in both functionals, even when the forces that it exerts on the atoms were artificially increased. So the trapping energy is given as 0. A large polaron, wider than the cell, isn't ruled out.", "The remaining notes are on the crystal's structure and ground state.", "The ground state's band edges weren't searched for again with spin–orbit coupling, so its gap with that may be too wide."]}, "run_times": {"this_property": ["Our DFT code, r²SCAN single point, 2 runs (16 atoms): 5 s (16 k-points) and 10 s (4×4×4 k-mesh) on 4 vCPUs.", "Our DFT code, r²SCAN single point with band energies, 2 runs (16 atoms, 16 k-points): 9 s (bands at 2 k-points) and 35 s (bands at 22 k-points) on 4 vCPUs (Intel Xeon).", "Our DFT code, r²SCAN DFPT Γ-point phonons, permittivity and Born charges with their ground state (16 atoms, 4×4×4 k-mesh, 6×6×6 k-mesh for the field's response in a reduced basis): 2.1 min on one H100 GPU.", "pydefect, finite-size charge corrections: 2 s on 4 vCPUs (Intel Xeon)."]}}